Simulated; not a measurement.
{"formula": "Th6RuTe2", "space_group": "P-62m", "property": "Bader charges", "method": {"name": "r²SCAN+rVV10, with Bader's analysis of the density", "program": "our DFT code", "known_error": "In our tests on over 100 crystals, our DFT code's and VASP's mean charges of an element differed by 0.01 e in the median, and by about 0.3 e at most, in perchlorates, where our DFT code's match a calculation with all the electrons."}, "notes": ["Sites are numbered by element in the order of the structure's list, and are given only where an element's atoms differ by 0.05 e or more.", "A Bader charge is not an oxidation state: in a salt it's usually smaller, and in an alloy it also counts how the atoms share the space.", "Our own script averages the atoms' charges, and gives any maximum of the density on a bond between two like atoms of a non-metal or metalloid to those atoms.", "Electrons between the atoms, as in an electride, count as an atom's unless the density has a maximum there.", "The values leave out spin–orbit coupling."], "structure": {"cell": {"a": 8.743, "c": 3.871}, "sites": [["Th", "3f", 0.4174, 0, 0], ["Th", "3g", 0.7576, 0, 0.5], ["Ru", "1a", 0, 0, 0], ["Te", "2d", "1/3", "2/3", 0.5]], "relaxed_in": "r²SCAN+rVV10", "starting_structure": "a calculated one from the Alexandria database"}, "values": {"mean_charges_e": {"Th": 0.78, "Ru": -1.84, "Te": -1.43}, "charges_of_unlike_sites_e": {"Th1": 0.83, "Th2": 0.74}, "mean_basin_volumes_Å3": {"Th": 28.1, "Ru": 24.9, "Te": 31.3}}, "ground_state": {"method": "r²SCAN+rVV10", "program": "our DFT code", "energy_above_hull_meV_per_atom": 12, "magnetic_order": "none"}, "run_times": {"this_property": ["Our DFT code, r²SCAN+rVV10 single point with Bader charges (9 atoms, 468 k-points): 30 s on 4 vCPUs (AMD EPYC)."]}}